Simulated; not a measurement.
{"fragment": "BH", "formula": "BH", "face": "Ir(100)", "about": "Part of a network of reactions for the thermal atomic layer deposition of Ir on itself. The slab was cut from the crystal at rev-vdW-DF2's lattice (a = 3.859 Å), and is 7.7 Å thick, with its lowest 60% of atoms held. In rev-vdW-DF2 its surface energy is 22% above that of the lowest face that was tried, (111). In rev-vdW-DF2's tests of this slab with Cl, CO and an adatom, a finer k-mesh than the energies' moved an energy of adsorption by up to 0.009 eV (0.5%), a wider cell (where the site was the same) by 0.02 eV (0.9%), and more held layers by 0.06 eV (3.3%), where the percentages are of those energies' mean size. This face is as it was cut. A real clean Ir(100) takes on a denser, nearly hexagonal top layer, which many adsorbates undo, and which wasn't calculated.", "method": "Plane-wave PAW DFT. rev-vdW-DF2 made the structures and vibrations, from starts that learned potentials proposed, and r²SCAN+rVV10, optB88-vdW and RPBE are single points on those structures. optB88-vdW is close kin to rev-vdW-DF2, so their agreement shows little, and RPBE has no dispersion, so it binds large fragments too weakly. A star marks what is adsorbed. Each fragment is alone in its cell on a clean face, where a film that grows is crowded and rough. Energies are electronic, with no zero-point energy unless they say so. The slab is Ir80, with its lowest 48 atoms held, in a cell of 1.19 nm² by 22.5 Å, with a dipole correction. Its k-mesh is 2×2 shifted for structures and 3×3 shifted for energies, which are extrapolated from a Gaussian smearing of 0.2 eV. Each energy had a search for lower electronic states. rev-vdW-DF2's also tested for a magnet, and the other methods have spin only where it found one. Free molecules and solids were relaxed in rev-vdW-DF2 too, in cells and meshes of their own, and each method has one cutoff for them and the slab. Atoms count as bonded within 1.22 times the sum of their covalent radii plus 0.1 Å, and hollows of different stacking aren't told apart. Wavenumbers are with the slab held still, so by the reduced mass the stretch of a bond to one of its atoms is too low, by up to about half where that atom is much the lighter.", "search": "The learned potential PET-MAD relaxed 32 starts, which were made by docking it at random sites. It then tried 16 changes to the lowest. Another learned potential relaxed 48 more starts. DFT relaxed 1 of the proposed structures.", "known_errors": ["Against 9 binding energies of H, O and small molecules on Ru, Rh and Ir, derived from measurements, the mean absolute error was 0.33 eV (29% of the mean size) in rev-vdW-DF2, 0.49 (43%) in r²SCAN+rVV10, 0.33 (29%) in optB88-vdW and 0.29 (25%) in RPBE. In rev-vdW-DF2, all of them were too strong. RPBE's error is mostly that of NH₃ and two alkanes, which it binds too weakly or not at all. In rev-vdW-DF2, 7 differences between them of over 0.2 eV (0.61 on average) were 25% off, and 100% had the right sign. So rev-vdW-DF2 missed our pass mark (0.2 eV and 25%, with differences under 50% off and 85% right in sign). Trends between faces are barely tested. No measured case had a halogen, a precursor or a large ligand, or was on Mo or a compound.", "A random 75 early fragments were searched again, about three times as hard and from another seed. In rev-vdW-DF2 that found a state over 0.1 eV lower (3% of a mean formation energy) in 6 of them, by at most 0.8 eV. The larger ones among them had had about 50 to 65 starts on PET-MAD, where later ones have 112."], "first_starts_that_became_something_else_on_PET-MAD": {"B* + H*": 15}, "formation_energy_eV": {"reaction": "BH3(g) → BH* + H2(g)", "rev-vdW-DF2": -2.65, "r²SCAN+rVV10": -2.86, "optB88-vdW": -2.47, "RPBE": -2.34, "range": "0.52 eV, 20% of their mean size (0.39 eV without RPBE)", "signs": "agree"}, "in_rev-vdW-DF2": {"bonded": "B to 4 Ir", "bonds_to_the_slab_Å": {"B1–Ir(s)": [2.22, 2.22, 2.22, 2.22]}, "own_bonds_Å": {"B1–H2": 1.21}, "bader_charge_e": 0.14, "bader_charges_e": {"B1": 0.66, "H2": -0.51}, "work_function_eV": {"clean": 5.81, "with_it": 5.84}, "d_band_centre_of_the_bonded_atoms_when_clean_eV": -2.02, "largest_move_of_a_slab_atom_Å": 0.05, "wavenumbers_cm-1": "356 358 444 541 543 2456", "structure_Å": "B1 0.00 0.00 1.17; H2 0.00 0.00 2.38; Ir(s) -1.35 -1.35 0.04; Ir(s) -1.35 1.35 0.04; Ir(s) 1.35 -1.35 0.04; Ir(s) 1.35 1.35 0.04"}, "run_times": ["a search for a fragment's poses with the learned potential PET-MAD (82 atoms): 143 s on 16 vCPUs (AMD EPYC).", "relaxations with a learned potential, and not DFT (82 atoms): 5 s on one shared H100.", "rev-vdW-DF2 relaxation of a slab, 2 runs (80 to 82 atoms): 58 to 120 s each on 16 vCPUs (Intel Xeon).", "rev-vdW-DF2 single point on a slab, with a search for lower electronic states, 3 runs (80 to 82 atoms): 42 to 414 s each on 16 vCPUs (AMD EPYC).", "r²SCAN+rVV10 single point on a slab, with a search for lower electronic states, 2 runs (80 to 82 atoms): 184 to 218 s each on 16 vCPUs (AMD EPYC, Intel Xeon).", "optB88-vdW single point on a slab, with a search for lower electronic states, 2 runs (80 to 82 atoms): 52 to 99 s each on 16 vCPUs (AMD EPYC, Intel Xeon).", "RPBE single point on a slab, with a search for lower electronic states, 2 runs (80 to 82 atoms): 65 to 84 s each on 16 vCPUs (Intel Xeon).", "rev-vdW-DF2 force constants of an adsorbate by finite differences in the DFT code (82 atoms): 224 s on 16 vCPUs (AMD EPYC)."]}